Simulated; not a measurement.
{"formula": "AlTi7N8", "space_group": "Fm-3m", "property": "dilute substitutional solute", "of": {"solute": "Si"}, "method": {"name": "r²SCAN supercell, relaxed in a fixed cell and corrected for its strain", "program": "dft", "known_error": "In pure non-magnetic metals, plain r²SCAN missed 22 measured heats of solution by 0.13 eV on average and up to 0.5, 32 changes of volume by 0.6 Å³ and up to 3.8, with transition metals' the worst, and 18 bindings with a vacancy by 0.07 eV and up to 0.2, and all three heats at saturation were 0.3 to 0.7 eV too high; no compound was checked."}, "notes": ["One atom of Si took the place of one of Al or Ti or N in a supercell of 96 atoms that repeats every 10.3 Å, and the atoms were relaxed in the fixed cell. Each of five unlike sites was calculated.", "No site between the atoms was calculated. Each relaxation kept its starting symmetry, so a lower form with less would have been missed. Zero-point motion and the entropy of vibrations are left out.", "An element's sites are numbered in the order in which the structure lists them."], "values": {"replaces": "Al", "heat_of_solution_from_its_element_eV": 0.4, "chemical_potential_of_the_replaced_atom_for_that_heat_from_its_element_eV": -2.23, "heat_of_solution_at_saturation_eV": 1.62, "change_of_volume_Å3_per_solute_atom": -1.2}, "structure": {"cell": {"a": 8.427}, "sites": [["Al", "4a", 0, 0, 0], ["Ti", "4b", 0.5, 0.5, 0.5], ["Ti", "24d", 0, 0.25, 0.25], ["N", "8c", 0.25, 0.25, 0.25], ["N", "24e", 0.2422, 0, 0]], "relaxed_in": "r²SCAN", "starting_structure": "an ordered model of a disordered alloy, made by putting other elements into a structure from the Materials Project or the Crystallography Open Database and relaxing it with the learned potential PET-OMat"}, "ground_state": {"method": "r²SCAN", "program": "dft", "energy_above_hull_meV_per_atom": 72, "magnetic_order": "none"}, "notes_on_the_results": {"notes": ["Its heat of solution on Al is 0.40 eV, counted from Si (space group Fd-3m). That is for the growth of the host that favours the solute most, with a chemical potential, counted from the element at 0 K, of −2.23 eV for Al, in equilibrium with N₂ gas at 1000 K and 1 bar and solid TiN from the Materials Project. It would be 0.83 eV on Ti2, 1.41 eV on Ti1, 4.44 eV on N1 and 4.53 eV on N2, in the growth that favours each. So those differences aren't site preferences. In a growth in which the host is poorest in Al, the Si prefers the site of Al to that of Ti2 by 0.43 eV. In a growth in which the host is poorest in Ti, the Si prefers the site of Al to that of Ti2 by 0.43 eV. In a growth in which the host is poorest in N, the Si prefers the site of Al to that of Ti2 by 0.43 eV. At saturation the heat on Al is 1.62 eV, with chemical potentials, counted from the elements at 0 K, of 0.00 eV for Si and −1.02 eV for Al, in equilibrium with elemental Si, solid TiN from the Materials Project and solid Si₃N₄ from the Materials Project. The higher that is, the less dissolves. The host lies 72 meV per atom above its competing phases, which set the chemical potentials. Its own atoms' are on average that much higher, and one element's may be several times that, which would shift the heats.", "Relaxing moves the nearest atoms: 6 N by 0.09 Å inwards on average. By the cell's stress and the host's bulk modulus, each atom of Si would shrink the crystal by 1.2 Å³, or 13% of a mean atom's volume. No moment was put on the solute."]}, "run_times": {"this_property": ["Choice of a supercell: 2 s on 16 vCPUs (AMD EPYC).", "r²SCAN single point, 3 runs (16 atoms, 1,152 k-points): 58 to 66 s each on 4 vCPUs (AMD EPYC), summing to 3.0 min.", "r²SCAN single point, 10 runs (96 atoms): from 72 s (3×3×3 k-mesh, spin-polarised) to 6.5 min (192 k-points) on 16 vCPUs (AMD EPYC), summing to 30 min.", "r²SCAN relaxation in a fixed cell, 10 runs (96 atoms, 3×3×3 k-mesh): from 48 s (4 steps) to 2.6 min (6 steps) on 16 vCPUs (AMD EPYC), summing to 15 min.", "Together these used 12 vCPU-hours.", "Its runs, timed or not, include those on the perfect crystal, but not any shared ones behind its elements' energies and its competing phases."]}}